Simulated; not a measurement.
{"formula": "AlNbO4", "space_group": "C2/m", "property": "refractive index and optical absorption", "method": {"name": "r²SCAN by independent particles, moved to HSE06's gap, without excitons, local fields, phonons or spin–orbit coupling", "program": "dft", "known_error": "In our tests on 54 crystals with direct gaps over 1.2 eV, it missed the refractive index measured below the gap by 3% on average, while Abbe numbers were about a quarter too high, and absorption near the edge was often only half the measured."}, "notes": ["The onsets share the error of HSE06's gap. In our tests on 35 oxides of early transition metals to which it gave over 4 eV, HSE06's gap was always wider than the measured one, mostly an edge of absorption, by 1.0 eV on average.", "Coordinates of k are in the reciprocal axes of the conventional cell.", "The remaining notes are on the crystal's structure and ground state.", "In a wide-gap oxide of Ti, V, Nb, Ta, Mo or W, the gap in r²SCAN is typically 0 to 15% below the measured edge of absorption, by our tests."], "values": {"refractive_index_at_long_wavelengths": 1.97, "electronic_permittivity": 3.88, "refractive_index_at_589_nm": 2.01, "refractive_index_at_589_nm_by_polarisation": {"along b": 1.98, "at 16° from a": 1.98, "at 34° from c": 2.06}, "birefringence_at_long_wavelengths": 0.076, "birefringence_at_589_nm": 0.08, "abbe_number": 34, "onset_of_direct_absorption_at_1_per_μm_eV": 5.37, "onset_above_band_gap_eV": 0.25, "onset_of_direct_absorption_at_10_per_μm_eV": 5.68, "direct_absorption_at_589_nm_per_μm": 0, "efficiency_of_an_ideal_solar_cell_0.5_μm_thick_by_direct_absorption_percent": 0.0}, "structure": {"cell": {"a": 12.135, "b": 3.766, "c": 6.482, "beta": 107.76}, "sites": [["Al", "4i", 0.2021, 0, 0.3235], ["Nb", "4i", 0.1047, 0, 0.7369], ["O", "4i", 0.0572, 0, 0.3624], ["O", "4i", 0.1409, 0, 0.0265], ["O", "4i", 0.2631, 0, 0.6417], ["O", "4i", 0.3576, 0, 0.2965]], "relaxed_in": "r²SCAN", "starting_structure": "a calculated one from the Materials Project"}, "ground_state": {"method": "r²SCAN", "program": "dft", "energy_above_hull_meV_per_atom": 0, "magnetic_order": "none"}, "notes_on_the_results": {"notes": ["Every transition is moved up by 1.09 eV, which makes the least direct gap 5.36 eV, as in HSE06. The band gap in HSE06 is 5.12 eV, and without phonons nothing is absorbed between the two.", "The transition across r²SCAN's least direct gap, at a point near k = (0.83, 0, −0.17), is weak: its Kane energy 2|p|²/m is 0.41 eV, as a mean over polarisations. The first transition at that point whose mean Kane energy is 1 eV or more lies 0.80 eV higher.", "Some polarisation reaches 1 per μm at 5.36 eV, and at 5.55 eV all of them do, a spread of 0.18 eV.", "Up to 12 eV, the mean ε₂, smoothed, has peaks of 6.5 at 7.1 eV, 4.8 at 9.5 eV and 4.6 at 10.4 eV."]}, "run_times": {"this_property": ["HSE06 single point with band energies (12 atoms, 36 k-points, bands at 5 k-points): 17 s on 16 vCPUs (AMD EPYC).", "r²SCAN single point with independent-particle optics, 2 runs (12 atoms, 135 k-points): 8 s (1 k-point for the optics, 30 empty bands) and 2.3 min (43 empty bands) on 4 vCPUs (AMD EPYC).", "Together these used 14 vCPU-minutes."]}}